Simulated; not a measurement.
{"step": "Al(iPr-amd)(C2H5)* → Al(C2H5)* + iPr-amd*", "abbreviations": {"iPr-amd": "N,N'-diisopropylacetamidinate, C8H17N2"}, "face": "NiAl(110)", "about": "Part of a network of reactions for the thermal atomic layer deposition of NiAl on itself. The slab was cut from the crystal at rev-vdW-DF2's lattice (a = 2.881 Å), and is 6.2 Å thick, with its lowest 50% of atoms held and Al and Ni outermost. In rev-vdW-DF2 it had the lowest surface energy of 8 endings of 5 low-index faces that aren't polar, each in its smallest cell, at chemical potentials midway between those of the film's equilibria with its two neighbouring solids. In rev-vdW-DF2's tests of this slab with Cl, CO and an adatom, a finer k-mesh than the energies' moved an energy of adsorption by up to 0.02 eV (1.2%), a wider cell (where the site was the same) by 0.01 eV (1.1%), and more held layers by 0.04 eV (2.9%), where the percentages are of those energies' mean size.", "method": "Plane-wave PAW DFT in our DFT code. rev-vdW-DF2 made the structures and vibrations, from starts that learned potentials proposed, and r²SCAN+rVV10, optB88-vdW and RPBE are single points on those structures. optB88-vdW is close kin to rev-vdW-DF2, so their agreement shows little, and RPBE has no dispersion, so it binds large fragments too weakly. A star marks what is adsorbed. Each fragment is alone in its cell on a clean face, where a film that grows is crowded and rough. Energies are electronic, with no zero-point energy unless they say so. The slab is Al56Ni56, with its lowest 56 atoms held, in a cell of 1.64 nm² by 25 Å, with a dipole correction. Its k-mesh is 2×2 shifted for structures and 3×3 for energies, which are extrapolated from a Gaussian smearing of 0.2 eV. Each energy had a search for lower electronic states. rev-vdW-DF2's also tested for a magnet, and the other methods have spin only where it found one. Wavenumbers are with the slab held still, so by the reduced mass the stretch of a bond to one of its atoms is too low, by up to about half where that atom is much the lighter. Reactants and products are each at their lowest found, and apart, from runs that aren't among those timed here. Atoms count as bonded within 1.22 times the sum of their covalent radii plus 0.1 Å, and hollows of different stacking aren't told apart.", "search": "The learned potential PET-MAD began 32 scans, and refined the lowest, which it also tried at 24 other places. Another learned potential climbed from 32 copies of the lowest tops. DFT tried 3 of the lowest paths, and a lower one may exist. Moves between sites and conformers are taken to be faster than the step. One calculator jumped between all these structures, which is the likely cause of any warning on its trajectory's energy.", "known_errors": ["Against 15 barriers of small molecules on Ru, Rh, Ir and NiAl, derived from measurements (three are those of functionals that match molecular beams, one of them RPBE), the mean absolute error was 0.41 eV (46% of the mean size) in rev-vdW-DF2, 0.50 (55%) in r²SCAN+rVV10, 0.35 (39%) in optB88-vdW and 0.16 (18%) in RPBE. On average rev-vdW-DF2 put the 7 from the gas 0.56 eV (77%) too low, the 5 splittings on the surface 0.29 eV (31%) too low and the 3 recombinations 0.28 eV (22%) too high. In rev-vdW-DF2, 29 differences between them of over 0.2 eV (0.87 on average) were 58% off, and 86% had the right sign. So rev-vdW-DF2 missed our pass mark (0.2 eV and 25%, with differences under 50% off and 85% right in sign). RPBE met it. Trends between faces are barely tested. No measured case had a halogen, a precursor or a large ligand, or was on Mo or a silicide.", "In all 26 whole reactions that were checked against tabulated enthalpies (of metal halides, carbonyls and RuO₄), all four methods put the way from the gaseous precursor to the film too far uphill, by a mean 1.6 to 1.9 eV a molecule (47% to 57% of the mean size). Their spread doesn't show this error, and how it's shared among the steps is unknown.", "A random 162 steps were searched again on PET-MAD alone, about three times as hard and from another seed. In rev-vdW-DF2 its top was over 0.1 eV lower (about 14% of a typical barrier) in 24, and that much higher in 11. Only 10 of the lower ones were converged saddles that lead to the products, and those were at most 0.5 eV lower.", "As a test of the program alone, VASP made r²SCAN+rVV10 single points on the same structures for 1099 steps of smaller fragments without spin. Its barriers differed from our DFT code's by a mean 0.004 eV (0.6% of their mean size), and by at most 0.03."], "outcome": "The top is a saddle that was converged on DFT's forces, with a negative curvature along its mode. DFT relaxations from its two sides gave the structures before and after it. Those could stop at 0.05 eV/Å, so either may be a shelf and no true minimum.", "top_above_the_reactants_eV": {"r²SCAN+rVV10": 1.08, "optB88-vdW": 1.12, "RPBE": 1.28}, "reaction_energy_eV": {"rev-vdW-DF2": 0.43, "r²SCAN+rVV10": 0.4, "optB88-vdW": 0.48, "RPBE": 0.39, "range": "0.09 eV, 21% of their mean size (0.08 eV without RPBE)", "signs": "agree"}, "rates": {"about": "By transition-state theory, at kT/h over the highest in free energy of the top and the two sides, with no tunnelling, diffusion or count of equivalent paths. Where two fragments meet, a constant is per site, and is to be multiplied by both coverages. The adsorbate's atoms vibrate harmonically on a rigid slab, with imaginary modes and those under 50 cm⁻¹ raised to that, which understates the entropy of what is loosely bound.", "°C": [200, 300, 400], "forward": {"rev-vdW-DF2_zero_point_change_to_the_top_eV": -0.02, "rev-vdW-DF2_prefactor_over_the_top_at_300_°C_per_s": "3.9e+12", "log10_rate_constant_per_s": {"rev-vdW-DF2": [1.4, 3.4, 4.8], "r²SCAN+rVV10": [1.2, 3.2, 4.6], "optB88-vdW": [0.8, 2.9, 4.4], "RPBE": [-0.9, 1.5, 3.1], "range": [2.3, 1.9, 1.7], "range_without_RPBE": [0.6, 0.5, 0.4]}}, "backward": {"rev-vdW-DF2_zero_point_change_to_the_top_eV": 0.02, "rev-vdW-DF2_prefactor_over_the_top_at_300_°C_per_s": "5.6e+11", "log10_rate_constant_per_s": {"rev-vdW-DF2": [4.8, 6.0, 6.9], "r²SCAN+rVV10": [4.3, 5.6, 6.5], "optB88-vdW": [4.8, 6.0, 6.9], "RPBE": [2.1, 3.8, 5.0], "range": [2.7, 2.2, 1.9], "range_without_RPBE": [0.5, 0.4, 0.4]}}}, "in_rev-vdW-DF2": {"apart": {"Al(iPr-amd)(C2H5)*": "Al to 1 Al and 1 Ni; N to 1 Al", "Al(C2H5)*": "Al to 2 Al and 2 Ni", "iPr-amd*": "N to 1 Al (×2)"}, "along_the_path": {"before": {"eV_against_the_top_on_the_structures_mesh": -0.12, "parting_Al1–N14_Å": 2.06, "bonded": "Al to 2 Al and 1 Ni; N to 1 Al; N to 1 Ni"}, "top": {"eV_against_the_top_on_the_structures_mesh": 0.0, "parting_Al1–N14_Å": 2.59, "bonded": "Al to 2 Al and 2 Ni; N to 1 Al; N to 1 Ni"}, "after": {"eV_against_the_top_on_the_structures_mesh": -0.16, "parting_Al1–N14_Å": 3.66, "bonded": "Al to 2 Al and 2 Ni; N to 1 Al; N to 1 Ni"}}, "at_the_top": {"bonds_to_the_slab_Å": {"Al1–Ni(s)": [2.26, 2.75], "Al1–Al(s)": [2.78, 3.03], "N14–Al(s)": [2.02], "N25–Ni(s)": [2.03]}, "own_bonds_Å": {"Al1–C2": 1.98, "C2–C5": 1.54, "C9–C13": 1.52, "C13–N14": 1.39, "N14–C15": 1.51, "C15–C17": 1.52, "C15–C21": 1.53, "C13–N25": 1.32, "N25–C26": 1.5, "C26–C28": 1.53, "C26–C32": 1.53}, "bader_charge_e": 0.06, "bader_charges_e": {"Al1": 1.6, "C2": -0.67, "C5": 0.03, "C9": 0.01, "C13": 0.95, "N14": -1.34, "C15": 0.32, "C17": -0.0, "C21": 0.01, "N25": -1.1, "C26": 0.3, "C28": 0.01, "C32": 0.02}, "work_function_eV": {"clean": 4.87, "with_it": 3.8}, "d_band_centre_of_the_bonded_atoms_when_clean_eV": -1.54, "largest_move_of_a_slab_atom_Å": 0.39, "wavenumbers_cm-1": "114i 38 40 57 71 80 95 105 111 125 131 138 158 165 170 187 207 222 228 243 262 272 284 304 320 345 389 411 438 475 491 501 585 598 608 677 760 804 857 888 894 899 902 929 932 933 980 986 997 1009 1085 1109 1115 1122 1149 1159 1165 1214 1261 1284 1293 1320 1342 1344 1351 1356 1363 1367 1372 1392 1403 1417 1419 1423 1430 1434 1438 1440 1447 1449 1452 1466 1516 2778 2877 2905 2922 2923 2931 2940 2944 2949 2969 2975 2978 2986 2992 2993 2996 2999 3006 3008 3025 3028 3148", "structure_Å": "Al1 0.00 0.00 1.83; C2 -0.68 0.08 3.69; H3 -0.11 -0.63 4.32; H4 -0.45 1.09 4.08; C5 -2.19 -0.19 3.80; H6 -2.53 -0.13 4.84; H7 -2.45 -1.18 3.41; H8 -2.77 0.54 3.22; C9 2.61 1.41 4.40; H10 1.72 0.88 4.76; H11 3.48 0.99 4.93; H12 2.52 2.45 4.70; C13 2.74 1.26 2.90; N14 2.53 -0.01 2.36; C15 2.87 -1.11 3.33; H16 2.45 -0.84 4.31; C17 2.24 -2.45 2.98; H18 2.65 -2.87 2.05; H19 1.14 -2.40 2.87; H20 2.46 -3.17 3.79; C21 4.39 -1.25 3.47; H22 4.64 -1.99 4.24; H23 4.83 -1.58 2.52; H24 4.87 -0.30 3.74; N25 3.00 2.29 2.12; C26 3.34 3.61 2.73; H27 3.68 4.19 1.84; C28 2.17 4.41 3.30; H29 1.28 4.33 2.66; H30 1.88 4.12 4.32; H31 2.45 5.48 3.33; C32 4.60 3.60 3.60; H33 4.45 3.20 4.61; H34 5.40 3.02 3.10; H35 4.96 4.64 3.70; Al(s) -1.80 1.57 -0.04; Al(s) 0.59 -1.89 -0.12; Ni(s) 0.52 0.71 -0.26; Ni(s) -1.71 -0.95 -0.10; Al(s) 2.86 -0.21 0.38; Ni(s) 2.96 2.26 0.09"}}, "notes": ["Whatever has over nine atoms other than H is in a wider cell than the rest. Each energy is taken against its own cell's clean slab."], "run_times": ["a search for a fragment's poses with the learned potential PET-MAD (147 atoms): 1,256 s on 16 vCPUs (AMD EPYC).", "a search for a step's saddles with the learned potential PET-MAD (147 atoms): 2,931 s on 16 vCPUs (Intel Xeon).", "rev-vdW-DF2 search for a saddle and its ends in our DFT code, with the learned potential PET-MAD choosing the steps, 2 runs (147 atoms): 1,448 to 1,459 s each on 16 vCPUs (AMD EPYC, Intel Xeon).", "rev-vdW-DF2 relaxation of a slab in our DFT code (112 atoms): 39 s on 16 vCPUs (AMD EPYC).", "rev-vdW-DF2 single point on a slab in our DFT code, with a search for lower electronic states, 3 runs (112 to 147 atoms): 30 to 342 s each on 16 vCPUs (AMD EPYC).", "r²SCAN+rVV10 single point on a slab in our DFT code, with a search for lower electronic states, 2 runs (112 to 147 atoms): 181 to 253 s each on 16 vCPUs (AMD EPYC).", "optB88-vdW single point on a slab in our DFT code, with a search for lower electronic states, 2 runs (112 to 147 atoms): 49 to 307 s each on 16 vCPUs (AMD EPYC, Intel Xeon).", "RPBE single point on a slab in our DFT code, with a search for lower electronic states, 2 runs (112 to 147 atoms): 39 to 87 s each on 16 vCPUs (AMD EPYC).", "searches for saddles and their ends with a learned potential, and not DFT (147 atoms): 36 s on one shared H100.", "rev-vdW-DF2 force constants of an adsorbate by finite differences in our DFT code, 6 runs (147 atoms): 869 to 1,421 s each on 16 vCPUs (AMD EPYC, Intel Xeon)."]}